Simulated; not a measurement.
{"formula": "CaMgSi2O6", "space_group": "C2/c", "property": "Seebeck coefficient against doping and temperature", "of": {"carriers": "holes"}, "method": {"name": "Boltzmann equation at a constant relaxation time, on HSE06's bands with spin–orbit coupling, as our own script fitted them to its levels and r²SCAN's", "program": "The DFT code and BoltzTraP2 26.3.1", "known_error": "In our only tests with gaps over 1 eV in r²SCAN, on three oxides and TiCoSb, whose gaps reach 2.2 eV, it fell short of all 14 measured coefficients, typically by a third."}, "notes": ["BoltzTraP2 interpolated the bands from 147 k-points that symmetry leaves distinct, and misses further points near the edges by about 1 meV.", "Each mass is that of one parabolic band with as many holes and the same conductivity or Seebeck coefficient.", "The values without an axis are for grains of all orientations side by side. In so low a symmetry the axes are the conductivity's principal ones, which are found anew at each doping and temperature.", "While one sign of carrier conducts, the coefficient depends on how the relaxation time changes with energy, and not on its length. The second set of values has scattering in proportion to the density of states, which in doped crystals missed measurements by more, nearly always falling short, and sometimes had the wrong sign.", "Doping only moves the Fermi level in the static crystal's bands, which is crude at 10²¹ per cm³. Phonon drag and polarons are left out, and whether the crystal can be so doped or so heated isn't calculated.", "The remaining notes are on the crystal's structure and ground state.", "The gap in r²SCAN is typically 20 to 30% too narrow, by our tests."], "caution": "Some of these results are doubtful; see the notes after them.", "values": {"net_doping_per_cm3": [1e+18, 1e+19, 1e+20, 1e+21], "seebeck_coefficient_microvolt_per_K": {"300 K": [762, 564, 367, 178], "600 K": [836, 637, 439, 243], "900 K": [875, 676, 478, 281]}, "seebeck_coefficient_with_scattering_by_density_of_states_microvolt_per_K": {"300 K": [674, 476, 282, 114], "600 K": [786, 588, 391, 200], "900 K": [843, 645, 447, 252]}, "seebeck_coefficient_by_axis_microvolt_per_K": {"best conducting": {"300 K": [742, 544, 347, 159], "600 K": [821, 623, 425, 230], "900 K": [868, 670, 472, 276]}, "second": {"300 K": [784, 585, 388, 197], "600 K": [854, 656, 458, 260], "900 K": [882, 684, 485, 286]}, "third": {"300 K": [793, 594, 396, 199], "600 K": [844, 646, 447, 248], "900 K": [879, 680, 482, 284]}}, "conductivity_over_relaxation_time_1e18_per_ohm_m_s": {"300 K": [0.0042, 0.042, 0.42, 3.7], "600 K": [0.0026, 0.026, 0.26, 2.5], "900 K": [0.002, 0.02, 0.2, 1.9]}, "conductivity_over_relaxation_time_by_axis_1e18_per_ohm_m_s": {"best conducting": {"300 K": [0.0072, 0.072, 0.7, 5.8], "600 K": [0.0039, 0.039, 0.38, 3.5], "900 K": [0.0027, 0.027, 0.27, 2.6]}, "second": {"300 K": [0.003, 0.03, 0.29, 2.7], "600 K": [0.0022, 0.022, 0.22, 2.1], "900 K": [0.0017, 0.017, 0.17, 1.7]}, "third": {"300 K": [0.0026, 0.026, 0.26, 2.5], "600 K": [0.0019, 0.019, 0.18, 1.8], "900 K": [0.0014, 0.014, 0.14, 1.4]}}, "fermi_level_below_the_valence_band_top_eV": {"300 K": [-0.17, -0.11, -0.05, 0.02], "600 K": [-0.4, -0.28, -0.16, -0.04], "900 K": [-0.65, -0.47, -0.29, -0.11]}, "conductivity_mass_in_electron_masses": {"300 K": [6.6, 6.6, 6.8, 7.7], "600 K": [11, 11, 11, 11], "900 K": [14, 14, 14, 15]}, "seebeck_mass_in_electron_masses": {"300 K": [8.0, 8.0, 8.0, 7.9], "600 K": [7.1, 7.1, 7.1, 6.9], "900 K": [6.4, 6.4, 6.4, 6.3]}, "highest_power_factor_over_relaxation_time_1e10_W_per_m_K2_s": {"300 K": 12, "600 K": 14, "900 K": 15}, "doping_at_that_power_factor_per_cm3": {"300 K": 1e+21, "600 K": 1e+21, "900 K": 1e+21}, "seebeck_coefficient_at_that_power_factor_microvolt_per_K": {"300 K": 181, "600 K": 243, "900 K": 281}, "gap_of_these_bands_eV": 6.5}, "structure": {"cell": {"a": 10.012, "b": 9.699, "c": 5.505, "beta": 110.84}, "sites": [["Ca", "4e", 0, 0.107, 0.25], ["Mg", "4e", 0, 0.7601, 0.25], ["Si", "8f", 0.1996, 0.417, 0.1987], ["O", "8f", 0.1143, 0.2751, 0.1114], ["O", "8f", 0.1272, 0.096, 0.6861], ["O", "8f", 0.1547, 0.4882, 0.4315]], "relaxed_in": "r²SCAN", "starting_structure": "a calculated one from the Materials Project"}, "ground_state": {"method": "r²SCAN", "program": "dft", "energy_above_hull_meV_per_atom": 80, "magnetic_order": "none"}, "notes_on_the_results": {"notes": ["The holes are so heavy that they may hop rather than move in bands, which the calculation assumes.", "The bands are r²SCAN's, corrected by a fit to HSE06's own levels at 38 k-points. Near the edges the fit misses a point that is left out of it by about 2 meV, on average.", "The bands have a gap of 6.50 eV, against a gap of 5.37 eV in r²SCAN with spin–orbit coupling.", "Within 0.3 eV of their top, the valence bands have maxima at Γ (one valley), at a point near k = (0.27, 0, 0.42) (2 valleys, 0.02 eV lower), at the zone-boundary point k = (0, 0, 0.5) (one valley, 0.04 eV lower), at the zone-boundary point k = (0, 1, 0) (one valley, 0.08 eV lower) and further off at other points. Here k is in the reciprocal axes of the conventional cell. Valleys with a barrier of under 15 meV between them count as one.", "The highest power factor is sought among the dopings of 10¹⁷ to 10²¹ per cm³ that give the coefficient the carriers' own sign, and leave the Fermi level within 0.5 eV of the gap. At 600 and 900 K it is still rising at one of those limits.", "The remaining notes are on the crystal's structure and ground state.", "The crystal lies 80 meV per atom above another structure of this formula, a measured one (COD 1000007) in space group C2/c too but with its atoms arranged differently."]}, "run_times": {"this_property": ["r²SCAN+SOC single point with band energies, 4 runs (20 atoms, 36 k-points): from 12 s (bands at 8 k-points) to 45 s (bands at 88 k-points) on 16 vCPUs (AMD EPYC), summing to 1.8 min.", "Gaussian-process model of a hybrid's correction to the bands, 3 runs: 2 s each on 4 vCPUs (AMD EPYC), summing to 6 s.", "HSE06+SOC single point with band energies, 2 runs (20 atoms, 18 k-points, light settings): 85 s (bands at 18 k-points) and 1.7 min (bands at 12 k-points) on 16 vCPUs (AMD EPYC).", "BoltzTraP2, band interpolation and Boltzmann transport (20 atoms, 13 bands, 147 irreducible k-points): 7 s on 4 vCPUs (AMD EPYC).", "BoltzTraP2, band interpolation and search for valleys (20 atoms, 13 bands, 147 irreducible k-points): 3 s on 4 vCPUs (AMD EPYC).", "Together these used 80 vCPU-minutes."]}}